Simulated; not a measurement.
{"formula": "AsTeSe", "space_group": "C2/m", "property": "quasiparticle band gap", "method": {"name": "G₀W₀ from r²SCAN, without phonons or spin–orbit coupling, but for the values that name the coupling", "program": "dft", "known_error": "In our tests on 16 semiconductors with heavy atoms, none an oxide, G₀W₀ from r²SCAN missed the measured band gap by 0.2 eV on average without spin–orbit coupling, and by 0.13 with it."}, "notes": ["For the gap with spin–orbit coupling, each band edge is moved as the coupling moves it in r²SCAN.", "The DFT code gives the quasiparticle levels, and our own scripts extrapolate them in plane waves and k-points and interpolate them onto a denser mesh of k-points.", "Coordinates of k are in the reciprocal axes of the conventional cell.", "The remaining notes are on the crystal's structure and ground state.", "The ground state's two gaps alone don't show whether spin–orbit coupling has inverted the bands."], "structure": {"cell": {"a": 11.079, "b": 3.993, "c": 7.98, "beta": 106.28}, "sites": [["As", "4i", 0.1272, 0, 0.3415], ["Te", "4i", 0.373, 0, 0.9167], ["Se", "4i", 0.3496, 0, 0.4028]], "relaxed_in": "r²SCAN+rVV10", "starting_structure": "a calculated one from the Alexandria database"}, "values": {"band_gap_eV": 0.72, "gap_type": "direct", "valence_top_at": "zone-boundary point k = (1, 0, −0.5)", "conduction_bottom_at": "zone-boundary point k = (1, 0, −0.5)", "least_direct_gap_eV": 0.72, "numerical_error_eV": 0.06, "quasiparticle_weight_at_valence_top": 0.75, "quasiparticle_weight_at_conduction_bottom": 0.76, "gap_between_the_same_states_in_r²SCAN_eV": 0.35, "gap_between_the_same_states_with_bare_exchange_eV": 4.5, "band_gap_with_spin_orbit_eV": 0.54, "least_direct_gap_with_spin_orbit_eV": 0.54}, "ground_state": {"method": "r²SCAN+rVV10", "program": "dft", "energy_above_hull_meV_per_atom": 38, "band_gap_eV": 0.33, "band_gap_with_spin_orbit_eV": 0.15, "magnetic_order": "none"}, "notes_on_the_results": {"notes": ["G₀W₀ starts from r²SCAN without rVV10, whose gap on this structure is 0.35 eV.", "On 192 k-points, with the screening and the empty bands cut off at 100 eV, G₀W₀'s gap is an unconverged 0.66 eV. Extrapolating the mesh, from 100 and 192 points, changes that by +0.01 eV. Extrapolating the basis, by runs with harder PAW files and cutoffs of up to 260 eV on a coarser mesh, and by a remainder that is fitted to higher cutoffs in small cells, changes it by +0.04 eV. The numerical error is about ±0.06 eV, mostly from the basis.", "With the coupling, r²SCAN's least direct gap is 0.18 eV. Its bands are taken not to be inverted, since the states on the gap's two sides don't exchange their weights on the elements."]}, "run_times": {"this_property": ["G₀W₀@r²SCAN quasiparticle energies with their ground state, 2 runs (6 atoms, 432 bands, 100 eV screening cutoff): 13 s (48 k-points) and 26 s (100 k-points) on 16 vCPUs.", "G₀W₀@r²SCAN quasiparticle energies with their ground state, 4 runs (6 atoms, 3 k-points): from 6 s (432 bands, 100 eV screening cutoff) to 36 s (1,660 bands, 260 eV screening cutoff) on 4 vCPUs, summing to 63 s.", "G₀W₀@r²SCAN quasiparticle energies with their ground state (6 atoms, 192 k-points, 432 bands, 100 eV screening cutoff): 31 s on 60 vCPUs (AMD EPYC).", "r²SCAN+rVV10 single point with band energies, 2 runs (6 atoms, 144 k-points): 8 s (bands at 41 k-points) and 9 s (bands at 37 k-points) on 4 vCPUs.", "r²SCAN single point, 2 runs (6 atoms): 4 s (60 k-points) and 37 s (240 k-points) on 4 vCPUs.", "r²SCAN single point with band energies, 4 runs (6 atoms): from 5 s (144 k-points, bands at 33 k-points) to 17 s (144 k-points, bands at 20 k-points) on 4 vCPUs, summing to 48 s.", "r²SCAN+SOC single point with band energies (6 atoms, 108 k-points, with a search for the band edges over many further k-points): 3 s on one H100 GPU.", "r²SCAN+SOC single point with band energies (6 atoms, 108 k-points, bands at 9 k-points): 15 s on 16 vCPUs (AMD EPYC).", "Together these used 57 vCPU-minutes and 3 s of an H100."]}}